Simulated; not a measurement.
{"formula": "SnTe3O8", "space_group": "Ia-3", "property": "point defect", "of": {"defect": "Cl on O's site", "site": ["O", "48e", 0.0674, 0.1391, 0.5966]}, "method": {"name": "r²SCAN supercell at one k-point, searched from several starting structures in PBEsol, relaxed in VASP, given its energies by single points in our DFT code, corrected for its size, and set against HSE06's band edges", "program": "VASP 6.6.1 for the supercells' structures, with our DFT code for their energies, our DFT code for the band edges and the permittivity, and pydefect 0.10.1 for the correction", "known_error": "Twenty donors' levels were 0.15 eV from measured ones on average, but the seven deeper than 0.1 eV were 0.4 off and the worst 1.4; formation energies were 0.5 eV off for Schottky and Frenkel pairs, nearly all in halides, and a like calculation of neutral oxygen vacancies was 0.8 eV off. All those tests but the oxygen vacancies' had VASP's energies for the supercells, and not our DFT code's. The cells weren't relaxed again in our DFT code, which would usually change the energies only slightly. A capture's relaxation and emission peak are more sensitive to that."}, "notes": ["Charges from +1 to −1 were calculated, in a supercell of 48 atoms whose images lie 9.7 Å apart. There, at one mean-value k-point, away from Γ, VASP relaxed twelve defect structures with PBEsol, and then, with r²SCAN, the best at each charge that the defect held. A relaxation stops, often at its first step in the second functional, once it is predicted to gain under 4 meV more in the first or 8 meV in the second, and that gain is counted. One that runs out of steps may have up to 50 meV left. The size correction (after Kumagai and Oba) uses a static permittivity of 64. Of two sites it is on the one that is lowest at a charge of +1, by 0.00 eV in PBEsol. Its other charges were started only there, and on another site its levels may differ.", "The remaining notes are on the crystal's structure and ground state.", "The gap in r²SCAN is typically 20 to 30% too narrow, by our tests."], "caution": "Some of these results are doubtful; see the notes after them.", "values": {"host_band_gap_eV": 4.65, "stable_charges": [1, -1], "transition_levels": [{"charges": "+1/-1", "above_valence_band_eV": 3.24, "below_conduction_band_eV": 1.41}], "formation_energy_with_fermi_level_at_valence_band_top_eV": {"+1": -1.05, "0": 2.32, "-1": 5.43}, "formation_energy_with_fermi_level_in_mid_gap_eV": 1.28, "growth_for_these_energies": {"favours_the_defect": "most", "chemical_potentials_from_elements_at_0_K_eV": {"Cl": -1.2, "O": -1.62}, "in_equilibrium_with": ["Cl₂ gas at 1000 K and 1 bar", "elemental Te", "solid SnO₂ from the Materials Project"]}, "capture_of_a_carrier": {"charge_before": -1, "captures": "hole", "zero_phonon_line_eV": 3.11, "relaxation_energy_eV": 0.93, "mean_phonon_energy_meV": 48, "huang_rhys_factor": 19.5, "classical_barrier_to_nonradiative_capture_eV": 1.28, "emission_peak_if_radiative_eV": 2.18, "emission_width_at_300_K_eV": 0.58}}, "structure": {"cell": {"a": 11.256}, "sites": [["Sn", "8a", 0, 0, 0], ["Te", "24d", 0.2024, 0, 0.25], ["O", "16c", 0.1662, 0.1662, 0.1662], ["O", "48e", 0.0674, 0.1391, 0.5966]], "relaxed_in": "r²SCAN", "starting_structure": "a measured one from the Crystallography Open Database"}, "ground_state": {"method": "r²SCAN", "program": "our DFT code", "energy_above_hull_meV_per_atom": 0, "magnetic_order": "none"}, "notes_on_the_results": {"notes": ["Aligned by the mean electrostatic potential, HSE06's valence-band top lies 0.57 eV below r²SCAN's, and its conduction-band bottom 0.26 eV above r²SCAN's, whose gap is 3.82 eV with the supercell's settings. These values leave out spin–orbit coupling, which narrows the ground state's gap by 0.05 eV. Unless it is said below, a deep level stays put while those edges move, so its depth changes by that edge's shift.", "The formation energies and levels are from single points in our DFT code with r²SCAN, at the same k-point, on the structures that VASP relaxed: the perfect cell's and the defect's at charges of +1, 0 and −1. The elements' energies are our DFT code's too, as the chemical potentials are. The structures, the spins, the orbitals that decide which states count and the relaxation that follows a capture are VASP's. So are r²SCAN's own gap and band edges above, and the energy by which the perfect crystal traps a carrier, which therefore compares only roughly with the energies here.", "The level (+1/−1) takes more than one electron at once (negative U), and there the charge 0 lies 0.13 eV higher.", "At a charge of +1, it has 1 Sn at 2.48 Å, 1 Te at 2.56 Å and 2 O at 2.70 to 2.81 Å, where O had 1 Te at 1.88 Å, 1 Sn at 2.05 Å and 2 O at 2.58 to 2.79 Å, and lies 0.5 Å off the site, and one Te atom has moved 0.8 Å away from the defect's site. At a charge of −1, it has 1 Sn at 2.36 Å and 1 O at 2.81 Å, where O had 1 Te at 1.88 Å, 1 Sn at 2.05 Å and 1 O at 2.58 Å (of which 1 Te is now 3.06 Å away), and lies 0.5 Å off the site, and one Te atom has moved 0.9 Å away from the defect's site.", "At a charge of −1 the defect can capture a hole from the valence-band top, which frees 3.11 eV. The atoms then move, by 4.0 amu^½ Å in mass-weighted distance, and give 0.93 eV to phonons, so the emission peaks at 2.18 eV. Of that relaxation, 0.44 eV is the correction for the cell's size, mostly for the ions' polarisation beyond it. The motion and its forces are only those within the cell. By the forces that set off that motion, the phonons' mean energy is 48 meV, and so the Huang–Rhys factor is 20. That makes the band 0.50 eV wide at half its height in the cold, and 0.58 eV at 300 K. The two states' parabolas cross 1.3 eV up, which is the classical barrier to capture without light. Any error in HSE06's gap passes into these energies. This capture is at the level (0/−1), 3.11 eV above the valence-band top and 1.54 eV below the conduction-band bottom. That isn't among the levels above, since the state at a charge of 0 misses being stable by 0.13 eV where it comes nearest. In that state, with one unpaired electron and 61% of the atoms' spin on one Te, it has 1 Sn at 2.39 Å, 2 O at 2.76 to 2.87 Å and 1 Te at 2.85 Å, where O had 1 Te at 1.88 Å, 1 Sn at 2.05 Å and 2 O at 2.58 to 2.79 Å, and lies 0.5 Å off the site, and one Te atom has moved 0.8 Å away from the defect's site. Stiff modes rule the phonons' mean energy, so the Huang–Rhys factor is a lower bound. The hole is taken from its band's edge, though by this method it first traps itself in this crystal, by 0.71 eV, which would lower the zero-phonon line by as much. In our tests in GaN, this method's emission peaks were 0.15 to 0.9 eV too low.", "Cl₂ and O₂ are taken as no richer than at 1000 K and 1 bar, and all else is at 0 K. With the Fermi level less than 1.05 eV above the valence-band top its energy is below zero, so it would form until it had pushed the Fermi level back. The supercell's shape and volume were held, and the strain around this Cl reaches its images, so the formation energies may be too high or too low.", "Only the nearest neighbours are listed, so longer bonds may be left out. HSE06 often makes so wide a gap too narrow, by a few tenths of an eV or, in the widest, by over 2 eV, so levels may lie further from one edge or both than is given, and one just inside the true gap may be missed. The edges' error also passes into the formation energies of charged states, and of those with a shallow or localised carrier."]}, "run_times": {"this_property": ["Our DFT code, r²SCAN single point (48 atoms, 3×3×3 k-mesh): 22 s on 4 vCPUs (Intel Xeon).", "Our DFT code, HSE06 single point (48 atoms, 2×2×2 k-mesh): 2.0 min on 16 vCPUs (Intel Xeon).", "Our DFT code, r²SCAN single point with band energies (48 atoms, 3×3×3 k-mesh, bands at 4 k-points): 21 s on 16 vCPUs (AMD EPYC).", "Our DFT code, r²SCAN DFPT Γ-point phonons, permittivity and Born charges with their ground state (48 atoms, 3×3×3 k-mesh, further k-points of its own for the field's response): 3.2 min on 16 vCPUs (AMD EPYC).", "pydefect, finite-size charge corrections, 12 runs: 2 to 3 s each on 4 vCPUs (AMD EPYC), summing to 33 s.", "Our DFT code, r²SCAN single point, 4 runs (48 atoms, 1 k-point): from 13 s (charged cell) to 24 s (spin-polarised) on 4 vCPUs (Intel Xeon), summing to 79 s.", "Its runs, timed or not, include those on the perfect crystal, and any on an element, but not those behind its hull of competing phases."]}}